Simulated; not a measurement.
{"formula": "CsTlI2", "space_group": "P4/mmm", "property": "effective masses", "method": {"name": "r²SCAN+rVV10 without spin–orbit coupling or phonons, as the bare bands' conductivity masses, averaged over each edge's carriers at 300 K", "program": "The DFT code and BoltzTraP2 26.3.1", "known_error": "Without spin–orbit coupling, masses in compounds of Tl, Pb, Bi, Po or At can be far off, and in our tests on two lead chalcogenides were about four times the measured ones or more."}, "notes": ["A carrier's mass is the harmonic mean over directions.", "The distance to the next band is the least at one k-point, among the states within 0.1 eV of the edge.", "Spin–orbit coupling on its heavy atoms can change the masses markedly.", "Coordinates of k are in the reciprocal axes of the conventional cell.", "The remaining notes are on the crystal's structure and ground state.", "Without spin–orbit coupling, the gap in r²SCAN+rVV10 of a halide of Tl or Pb is typically about 10% too narrow.", "With spin–orbit coupling a gap in r²SCAN+rVV10 is usually too narrow, so it needn't be nearer the real one than the gap without."], "structure": {"cell": {"a": 4.349, "c": 8.749}, "sites": [["Cs", "1a", 0, 0, 0], ["Tl", "1b", 0, 0, 0.5], ["I", "2h", 0.5, 0.5, 0.2673]], "relaxed_in": "r²SCAN+rVV10", "starting_structure": "a calculated one from the Alexandria database"}, "values": {"electron_mass_mₑ": 0.44, "electron_masses_by_direction_mₑ": {"in the ab plane": 0.42, "along c": 0.49}, "electron_density_of_states_mass_mₑ": 0.43, "effective_density_of_conduction_states_at_300_K_per_cm3": 7e+18, "conduction_bottom_at": "A", "distance_to_the_next_conduction_band_eV": 0.48, "hole_mass_mₑ": 1.0, "hole_masses_by_direction_mₑ": {"in the ab plane": 0.76, "along c": 2.6}, "hole_density_of_states_mass_mₑ": 3.0, "effective_density_of_valence_states_at_300_K_per_cm3": 1.3e+20, "valence_top_at": "near k = (0.17, 0.17, 0.44)", "distance_to_the_next_valence_band_eV": 0.16}, "ground_state": {"method": "r²SCAN+rVV10", "program": "dft", "energy_above_hull_meV_per_atom": 20, "magnetic_order": "none"}, "run_times": {"this_property": ["r²SCAN+rVV10 single point with band energies, 5 runs (4 atoms, 64 k-points): from 3 s (bands at 25 k-points) to 10 s (bands at 238 k-points) on 4 vCPUs (AMD EPYC), summing to 30 s.", "r²SCAN+rVV10 single point with band energies, 2 runs (4 atoms, 64 k-points, bands at 320 k-points): 7 to 9 s each on 16 vCPUs (Intel Xeon).", "BoltzTraP2, band interpolation and Boltzmann transport (4 atoms, 5 bands, 491 irreducible k-points): 13 s on 4 vCPUs (Intel Xeon).", "Together these used 7.1 vCPU-minutes."]}}